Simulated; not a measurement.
{"formula": "NiP", "space_group": "Pbca", "property": "electric field gradients and quadrupole couplings", "method": {"name": "r²SCAN", "program": "our DFT code", "known_error": "In our tests on 74 crystals, 83 quadrupole couplings of various elements lay typically 10% from the measured ones, and within 25% four times in five, though small ones can be far off."}, "notes": ["The gradients are for atoms at rest. Vzz is the tensor's principal value of largest size. A coupling is the size of eQVzz/h, for the isotope's tabulated quadrupole moment Q (Stone, IAEA, INDC(NDS)-0833, 2021).", "The gradient at Ni is less sure than the known error says. In our repeats of gradients over 0.3 × 10²¹ V/m² that passed our other checks, our DFT code's and VASP's sizes differed by over a quarter at 17 of 48 sites of Ni and 12 of 44 of Ir, against 4% of all others."], "caution": "Some of these results are doubtful; see the notes after them.", "structure": {"cell": {"a": 4.851, "b": 6.873, "c": 5.997}, "sites": [["Ni", "8c", 0.0151, 0.1021, 0.1935], ["P", "8c", 0.1743, 0.1124, 0.5567]], "relaxed_in": "r²SCAN", "starting_structure": "a measured one from the Crystallography Open Database"}, "values": {"sites": {"Ni": {"Vzz_1e21_V_per_m2": 3.76, "asymmetry": 0.68, "Vzz_axis": "at 22° to its shortest bond (to P)", "isotope": "61Ni", "quadrupole_coupling_size_MHz": 14.7, "highest_NQR_line_MHz": 7.91}, "P": {"Vzz_1e21_V_per_m2": 5.75, "asymmetry": 0.5}}}, "ground_state": {"method": "r²SCAN", "program": "our DFT code", "energy_above_hull_meV_per_atom": 17, "magnetic_order": "none"}, "notes_on_the_results": {"notes": ["By Löwdin's projections, Ni's d orbitals hold 8.83 electrons, and dxy + dx²−y² − (dxz + dyz)/2 − dz² is +0.13, with z along the axis of Vzz. These counts move charge from anions to cations, so they compare only between sites with like neighbours, and to about 0.03 electron. A positive imbalance makes Vzz more positive, but uneven p orbitals, which aren't counted, often outweigh it.", "At P, a coarser mesh of k-points may change the gradient by up to a quarter, or by 0.04 × 10²¹ V/m² where it is small."]}, "run_times": {"this_property": ["Our DFT code, r²SCAN single point with electric field gradients, 2 runs (16 atoms): 10 s (420 k-points) and 16 s (980 k-points) on 16 vCPUs (AMD EPYC).", "Our DFT code, r²SCAN single point (16 atoms, 420 k-points): 15 s on 16 vCPUs (AMD EPYC).", "Together these used 11 vCPU-minutes."]}}